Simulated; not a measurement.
{"formula": "Sr2Au15Sn2", "space_group": "R-3m", "property": "orbital make-up of the electronic states", "method": {"name": "r²SCAN, with Löwdin's projections of the states", "program": "our DFT code", "known_error": "In our tests on 61 crystals, our DFT code and VASP agreed within 0.05 eV on a centre and 1 point on a share nine times in ten, but another choice of orbitals often changes a share by 10 to 60% of itself, and typically moves a centre by 0.1 eV, or by 0.3 for an early metal's d and 0.7 for a metal's p."}, "notes": ["Our DFT code projects the states on free atoms' orbitals, made orthogonal by Löwdin's method, and our own script averages over energy, so counts and shares are approximate.", "A shell's centre is the mean energy of the middle 80% of its filled states, over all its element's atoms, and its marks are the means around their 10% and 90% points. Its count includes its share of the bonds, so a formally empty shell has one too.", "Energies are from the Fermi level, and states are counted down to −12 eV, or −17 for Sn 5s and Sn 5p. A shell may have gaps between its marks, so its centre is a mean and needn't be a level. Weight in a distant band can pull a mark far out, and the centre too.", "Densities of states are of both spins, and are converged to about 5%, except beside narrow peaks and in dips. Those at the Fermi level are averaged over about 0.1 eV, so beside a steep edge they take in its tail.", "The empty d shell of Sr is projected on for the shares, and not for the counts.", "The d shell of Sr is wide enough to take in part of the neighbours' states, so its weight at the Fermi level can be too high.", "These states are calculated without spin–orbit coupling, which would split Au 5d and Sn 5p."], "caution": "Some of these results are doubtful; see the notes after them.", "structure": {"cell": {"a": 9.869, "c": 13.916}, "sites": [["Sr", "6c", 0, 0, 0.3499], ["Au", "9d", 0.5, 0, 0.5], ["Au", "18f", 0.3299, 0, 0], ["Au", "18h", 0.1637, 0.8363, 0.4976], ["Sn", "6c", 0, 0, 0.1011]], "relaxed_in": "r²SCAN", "starting_structure": "a calculated one from the Alexandria database"}, "values": {"filled_shells": {"Au 5d": {"electrons_per_atom": 9.8, "centre_eV": -4.47, "lower_mark_eV": -6.3, "upper_mark_eV": -2.7}, "Sn 5s": {"electrons_per_atom": 1.7, "centre_eV": -7.13, "lower_mark_eV": -9.8, "upper_mark_eV": -2.2}, "Sn 5p": {"electrons_per_atom": 2.8, "centre_eV": -3.38, "lower_mark_eV": -7.2, "upper_mark_eV": -0.4}}, "states_at_the_fermi_level_per_eV_per_atom": 0.29, "mean_states_per_eV_per_atom_in_ranges_from_the_fermi_level": {"−1.5 to 0 eV": 0.3, "−0.3 to 0 eV": 0.34, "0 to 0.3 eV": 0.32, "0 to 1.5 eV": 0.34}, "shares_at_the_fermi_level_percent": {"Au 5d": 23, "Sn 5p": 20, "Sr 4d": 12, "Sn 5s": 1, "the rest": 43}, "states_at_the_fermi_level_per_eV_per_atom_of_its_element": {"Sr 4d": 0.32, "Au 5d": 0.087, "Sn 5s": 0.037, "Sn 5p": 0.56}}, "ground_state": {"method": "r²SCAN", "program": "our DFT code", "energy_above_hull_meV_per_atom": 25, "magnetic_order": "none"}, "notes_on_the_results": {"notes": ["Within 1.5 eV of the Fermi level the density of states, per eV and atom and averaged over about 0.1 eV, is highest (0.40) at +0.90 eV. Within 1.5 eV of the Fermi level it is lowest (0.21) at −1.25 eV.", "The rest of the states lies in shells that aren't named, such as most elements' outer s, or in no orbital, as between the atoms. At the Fermi level it is so large that the named shells are a poor description. Most metals' empty p shells aren't projected on, so their neighbours' counts and shares take in part of that weight."]}, "run_times": {"this_property": ["Our DFT code, r²SCAN single point with density of states, 2 runs (19 atoms, 5×5×5 k-mesh, 9×9×9 k-mesh for the density of states): 31 to 71 s each on 16 vCPUs.", "Of these, the runs added for the analysis of the shells (methods run: r²SCAN) used 19 vCPU-minutes.", "Of these, the runs added for the analysis of the Fermi level (methods run: r²SCAN) used 8.3 vCPU-minutes.", "A calculation may also rest on runs that weren't added for it."]}}